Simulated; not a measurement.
{"fragment": "NH2NH", "formula": "H3N2", "covered_by": "F*, 12 in the cell, or 10.7 a nm²", "face": "Mo(110)", "about": "Part of a network of reactions for the thermal atomic layer deposition of Mo on itself. The slab was cut from the crystal at rev-vdW-DF2's lattice (a = 3.149 Å), and is 6.7 Å thick, with its lowest 50% of atoms held. In rev-vdW-DF2's tests of this slab with Cl, CO and an adatom, a finer k-mesh than the energies' moved an energy of adsorption by up to 0.03 eV (1.5%), a wider cell (where the site was the same) by 0.02 eV (0.8%), and more held layers by 0.02 eV (0.9%), where the percentages are of those energies' mean size. ", "method": "Plane-wave PAW DFT in our DFT code. rev-vdW-DF2 made the structures and vibrations, from starts that learned potentials proposed, and r²SCAN+rVV10, optB88-vdW and RPBE are single points on those structures. optB88-vdW is close kin to rev-vdW-DF2, so their agreement shows little. RPBE has no dispersion, so it binds large fragments too weakly, to the slab and to each other. A star marks what is adsorbed. Energies are electronic, with no zero-point energy unless they say so. PET-MAD ran with D3 dispersion. The slab is Mo64, with its lowest 32 atoms held, in a cell of 1.12 nm² by 22.5 Å, with a dipole correction. Its k-mesh is 2×2 shifted for structures and 3×3 for energies, which are extrapolated from a Gaussian smearing of 0.2 eV. Each energy had a search for lower electronic states. rev-vdW-DF2's also tested for a magnet, and the other methods have spin only where it found one. In a bond or a structure the slab's atoms are marked (s) and the layer's (l), and z is from the slab's highest atom under the layer alone. Atoms count as bonded within 1.22 times the sum of their covalent radii plus 0.1 Å, and hollows of different stacking aren't told apart. Wavenumbers are with the slab held still, so by the reduced mass the stretch of a bond to one of its atoms is too low, by up to about half where that atom is much the lighter. The layer is held still too, so the stretch of a heavy atom's bond to one of its light atoms can be several times too low. The layer's copies are spectators, and whatever the equation names is added to them. Every structure has that same count, which stay whole on the slab but are arranged anew, and its energy is taken against the layer alone, as its own search arranged it, which needn't be the lowest way. What is added can squeeze the spectators into the rest of a small cell, which can cost more than on a wide face at this coverage. Only a metal atom that is added, bare or in a complex, may bond to spectators, and not if one of its ligands is their like. Any other bond to one counts as another species, and so as another step. Whether such a layer would form, or last at a process's temperature, isn't tested here.", "the_layer_alone_in_rev-vdW-DF2": {"copies_by_their_bonds": {"F to 3 Mo": 8, "F to 2 Mo": 4}}, "known_errors": ["Against 9 binding energies of H, O and small molecules on Ru, Rh and Ir, derived from measurements, the mean absolute error was 0.33 eV (29% of the mean size) in rev-vdW-DF2, 0.49 (43%) in r²SCAN+rVV10, 0.33 (29%) in optB88-vdW and 0.29 (25%) in RPBE. In rev-vdW-DF2, all of them were too strong. RPBE's error is mostly that of NH₃ and two alkanes, which it binds too weakly or not at all. In rev-vdW-DF2, 7 differences between them of over 0.2 eV (0.61 on average) were 25% off, and 100% had the right sign. So rev-vdW-DF2 missed our pass mark (0.2 eV and 25%, with differences under 50% off and 85% right in sign). Trends between faces are barely tested. No measured case had a halogen, a precursor or a large ligand, or was on Mo or a compound.", "That check is of clean faces. Among spectators only two values were checked, water's binding among O on Ru and CO's barrier to burning among O on Rh (with 0.44 of a layer, against the measured 0.5), and the mean absolute error was 0.18 eV (20% of the mean size) in rev-vdW-DF2, 0.33 (37%) in r²SCAN+rVV10, 0.18 (21%) in optB88-vdW and 0.27 (30%) in RPBE. These are too few for a pass.", "A lower arrangement may exist. A fragment that is no step's reactant has seldom had such a start.", "Of 161 random states and tops on covered faces, a search twice as long from another seed found one lower by over 0.1 eV for 29 (18%), by 1.12 eV at most, and only a higher one for 25. It found one for 1 of the 2 that had none.", "In 14 random cases with no spin in the narrower cells, VASP's r²SCAN+rVV10 gave the saddles' heights over their two ends within 0.008 eV of this program's on average (1.0% of their mean size), and 0.04 eV at worst."], "search": "The learned potential PET-MAD relaxed 56 starts, and then 32 changes to the lowest. Another learned potential relaxed the lowest again. DFT relaxed 5 of the proposed structures.", "reaction": "2 NH3(g) → NH2NH* + 1.5 H2(g)", "its_energy_eV": {"covered": {"rev-vdW-DF2": -0.37, "r²SCAN+rVV10": -0.33, "optB88-vdW": -0.39, "RPBE": 0.62, "range": "1.01 eV, 236% of their mean size (0.06 eV without RPBE)", "signs": "differ, but only by RPBE's"}, "clean": {"rev-vdW-DF2": -0.38, "r²SCAN+rVV10": -0.35, "optB88-vdW": -0.4, "RPBE": 0.56}}, "rise_from_the_clean_face_eV": {"rev-vdW-DF2": 0.02, "r²SCAN+rVV10": 0.02, "optB88-vdW": 0.01, "RPBE": 0.06, "range": "0.05 eV, of values near zero (0.01 eV without RPBE)", "signs": "too near zero to tell"}, "in_rev-vdW-DF2": {"bonded": "N to 2 Mo; N to 1 Mo", "bonded_on_the_clean_face": "N to 2 Mo; N to 1 Mo", "bonds_to_the_slab_Å": {"N1–Mo(s)": [2.12, 2.13], "N3–Mo(s)": [2.31]}, "own_bonds_Å": {"N1–H2": 1.03, "N1–N3": 1.44, "N3–H4": 1.03, "N3–H5": 1.03}, "bader_charge_e": -0.32, "bader_charges_e": {"N1": -0.78, "H2": 0.38, "N3": -0.71, "H4": 0.4, "H5": 0.39}, "work_function_eV": {"the_layer_alone": 5.59, "with_it": 4.97}, "wavenumbers_cm-1": "174 239 361 434 511 624 741 943 1084 1211 1320 1575 3264 3288 3347", "to_the_nearest_spectators_Å": ["N3–F(l) 2.66", "N1–F(l) 2.67", "N1–F(l) 2.79"], "structure_Å": "N1 0.00 0.00 1.65; H2 0.04 0.66 2.44; N3 -0.13 -1.36 2.10; H4 -0.99 -1.48 2.66; H5 0.69 -1.65 2.66; Mo(s) -1.34 0.38 0.04; Mo(s) 1.38 0.22 0.06; Mo(s) -0.38 -2.28 0.00; F(l) -2.06 -3.03 1.34; F(l) -2.66 0.12 1.67; F(l) 1.64 2.23 1.35"}, "run_times": ["a search for a fragment's layers with the learned potential PET-MAD (90 atoms): 5,253 s on 16 vCPUs (AMD EPYC).", "anneals by molecular dynamics, and relaxations with a learned potential, and not DFT (76 atoms): 202 s on one shared H100.", "relaxations with a learned potential, and not DFT, 2 runs (76 to 81 atoms): 2 s each on one shared H100.", "rev-vdW-DF2 relaxation of a slab in our DFT code, 10 runs (76 to 81 atoms): 44 to 417 s each on 16 vCPUs (AMD EPYC, Intel Xeon).", "rev-vdW-DF2 single point on a slab in our DFT code, with a search for lower electronic states, 3 runs (76 to 81 atoms): 23 to 853 s each on 16 vCPUs (AMD EPYC, Intel Xeon).", "a search for a fragment's poses with the learned potential PET-MAD (69 atoms): 88 s on 16 vCPUs (AMD EPYC).", "a search for a fragment's poses among spectators with the learned potential PET-MAD (81 atoms): 259 s on 16 vCPUs (AMD EPYC).", "r²SCAN+rVV10 single point on a slab in our DFT code, with a search for lower electronic states, 2 runs (76 to 81 atoms): 133 to 183 s each on 16 vCPUs (AMD EPYC, Intel Xeon).", "optB88-vdW single point on a slab in our DFT code, with a search for lower electronic states, 2 runs (76 to 81 atoms): 45 to 125 s each on 16 vCPUs (AMD EPYC, Intel Xeon).", "RPBE single point on a slab in our DFT code, with a search for lower electronic states, 2 runs (76 to 81 atoms): 31 to 85 s each on 16 vCPUs (AMD EPYC, Intel Xeon).", "rev-vdW-DF2 force constants of an adsorbate by finite differences in our DFT code (81 atoms): 1,294 s on 16 vCPUs (Intel Xeon)."]}